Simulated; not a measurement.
{"formula": "Tl5CoCl8", "space_group": "I-4m2", "property": "relaxed structure and formation energy", "method": {"name": "r²SCAN+U+rVV10 (U = 2.3 eV on Co)", "program": "our DFT code", "known_error": "On oxides and halides with a U in our tests, it missed measured formation enthalpies by 0.03 eV per atom and volumes by 2% on average. Its competing phases and elements may have used any of our builds. Put on one zero, their energies agreed within 0.13 meV per atom in nine of ten, but about one magnetic run in fifty ended in another state."}, "notes": ["A learned potential took the relaxation's first steps, and DFT finished it. No distortion of lower symmetry was looked for, except any that an order of spins or orbitals brings, so the crystal may be unstable against one.", "The values with spin–orbit coupling rest on a further run, with no atom moved and the spins started along c. All the others leave it out. In our tests on six compounds, our DFT code and VASP differed by 0.01 eV per atom on average in the coupling's effect on the formation energy.", "The hull is built from a list of measured and predicted phases of these elements, in the same method. Most of those were relaxed by a learned potential and then loosely by DFT, which in a few left the potential's cell as it was.", "The energies of the metals with a U, and of O₂, F₂ and Cl₂, each have a shift that is fitted to measured formation enthalpies.", "A label such as Tl1 counts that element's sites, in the structure's order.", "The formation energy is relative to hcp Tl, Co's fitted energy and Cl₂'s fitted energy.", "Our list of phases has no other structure of this formula, so none was compared.", "Its gap is called direct or indirect in the zone of the magnetic cell, which is twice as large as the crystal's primitive cell and folds its bands.", "In our tests on five chlorides and bromides, the gap in r²SCAN with a U was up to 1.5 eV too narrow.", "r²SCAN+U+rVV10 can choose the wrong magnetic order, or give one to a crystal that really has none.", "With a U, an order of the d orbitals can distort a crystal far more than it really does."], "caution": "Some of these results are doubtful; see the notes after them.", "values": {"formation_energy_eV_per_atom": -0.964, "energy_above_hull_meV_per_atom": 152, "band_gap_eV": 0.59, "gap_is_direct": false, "least_direct_gap_eV": 0.61, "density_g_per_cm3": 4.77, "volume_Å3_per_atom": 33.9, "magnetic_order": "antiferromagnetic", "kind_of_order_is_decided_in_this_method": true, "net_moment_μB_per_formula_unit": 0.0, "formation_energy_with_spin_orbit_eV_per_atom": -0.903, "band_gap_with_spin_orbit_eV": 0.61, "dimensions_of_bonding": 3, "is_polar": false, "nearest_neighbours_Å": {"Co–Cl": 2.18, "Tl–Cl": 2.96}, "neighbours": {"Tl1": "4 Cl at 3.02 Å [TlCl₄ tetrahedron]", "Tl2": "6 Cl (3 at 2.96, 2 at 3.37 and 1 at 3.38 Å)", "Co": "4 Cl at 2.18 Å [CoCl₄ tetrahedron, angles 105 to 112°]", "Cl1": "4 Tl (3 at 2.96 and 1 at 3.02 Å)", "Cl2": "1 Co at 2.18 Å and 3 Tl (2 at 3.37 and 1 at 3.38 Å)"}, "lowest_mixture_of_other_formulas": [{"formula": "Tl2Cl3", "space_group": "Pnma", "share_of_atoms": 0.357, "formation_energy_eV_per_atom": -1.08, "structure_is_from": "the Materials Project"}, {"formula": "TlCoCl3", "space_group": "Pnma", "share_of_atoms": 0.357, "formation_energy_eV_per_atom": -1.117, "structure_is_by_analogy": true}, {"formula": "TlCl", "space_group": "Pm-3m", "share_of_atoms": 0.286, "formation_energy_eV_per_atom": -1.158, "structure_is_from": "the Materials Project"}], "energy_above_that_mixture_meV_per_atom": 152}, "structure": {"cell": {"a": 8.704, "c": 12.528}, "sites": [["Tl", "2a", 0, 0, 0], ["Tl", "8i", 0.2415, 0, 0.3773], ["Co", "2c", 0, 0.5, 0.25], ["Cl", "8i", 0.2802, 0, 0.1423], ["Cl", "8i", 0.3011, 0, 0.644]], "relaxed_in": "r²SCAN+U+rVV10 (U = 2.3 eV on Co)", "before_relaxation": {"source": "a calculated one from the Alexandria database", "space_group": "F-43m", "cell": {"a": 12.779}, "sites": [["Tl", "4a", 0, 0, 0], ["Tl", "16e", 0.626, 0.626, 0.626], ["Co", "4c", 0.25, 0.25, 0.25], ["Cl", "16e", 0.3488, 0.3488, 0.3488], ["Cl", "16e", 0.8598, 0.8598, 0.8598]]}}, "notes_on_the_results": {"notes": ["The crystal's relaxation began in space group F-43m with 14 atoms in the primitive cell, and didn't keep that symmetry.", "Through its 4 Cl, Tl1 shares corners with 12 Tl (Tl–Cl–Tl 118 to 120°). Through its 6 Cl, Tl2 shares edges with 6 Tl, and corners with 3 Tl (Tl–Cl–Tl 118 to 120°) and 3 Co. Through its 4 Cl, Co shares corners with 12 Tl.", "Occupations of the d shells' natural orbitals, out of 1 for each spin, with U = 2.3 eV on Co: Co, majority 1.00 × 5 and minority 0.99, 0.38, 0.37, 0.21, 0.18.", "The electrons with a U may settle in several states, and this is the lowest that a search found in this cell. The orbitals with a U have less symmetry than the starting structure, and the atoms were free to follow."]}, "run_times": {"relaxation_and_ground_state": ["The learned potential PET-OMat, first guess at the structure, which DFT may not use (14 atoms): 11 s on 4 vCPUs (AMD EPYC).", "Our DFT code, r²SCAN+U+rVV10 single point, 2 runs (14 atoms): 40 s (75 k-points, light settings) and 2.0 min (3×3×3 k-mesh, spin-polarised) on 4 vCPUs (Intel Xeon).", "Our DFT code, r²SCAN+U+rVV10 search for the lowest filling of the orbitals, 3 runs (spin-polarised, light settings): from 1.7 min (28 atoms, 4 k-points) to 7.8 min (14 atoms, 2×2×2 k-mesh) on 4 vCPUs (Intel Xeon), summing to 16 min.", "Our DFT code, r²SCAN+U+rVV10 single point, 9 runs (spin-polarised): from 26 s (14 atoms, 3×3×3 k-mesh) to 67 s (28 atoms, 8 k-points, light settings) on 4 vCPUs (Intel Xeon), summing to 5.9 min.", "Our DFT code, r²SCAN+U+rVV10 single point, 5 runs (spin-polarised): from 12 s to 37 s (both of those: 28 atoms, 32 k-points, light settings) on 16 vCPUs, summing to 1.8 min.", "Our DFT code, r²SCAN+U+rVV10 relaxation, 6 runs (spin-polarised): from 8 s (14 atoms, 75 k-points, 2 steps) to 1.8 min (28 atoms, 54 k-points, 2 steps) on 16 vCPUs, summing to 4.4 min.", "Our DFT code, r²SCAN+U+rVV10 single point with band energies, 4 runs (28 atoms, spin-polarised): from 22 s (54 k-points, bands at 7 k-points) to 2.4 min (54 k-points, bands at 44 k-points) on 16 vCPUs, summing to 4.4 min.", "Our DFT code, r²SCAN+U+rVV10+SOC single point with band energies (28 atoms, 16 k-points, bands at 12 k-points): 2.5 min on 16 vCPUs (Intel Xeon).", "Together these used 5.1 vCPU-hours."]}}